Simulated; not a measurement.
{"formula": "CsTc2F11", "space_group": "Ibam", "property": "altermagnetism and spin splitting", "method": {"name": "r²SCAN", "program": "dft", "known_error": "Its classing of a given order agreed with a second analysis for all 137 antiferromagnets in our tests, so it is as sure as the calculated order and structure."}, "notes": ["In the calculated order, spins are opposed in all of the Tc–Tc pairs at 4.01 Å and in none at 4.89 Å. The real crystal's pattern can be another.", "The remaining notes are on the crystal's structure and ground state.", "r²SCAN can choose the wrong magnetic order, or give one to a crystal that really has none."], "caution": "The crystal's structure or ground state is in some doubt; see the notes after the results.", "values": {"is_altermagnet": false, "largest_spin_moment_within_a_sphere_μB": 1.05, "best_other_order_less_best_altermagnet_meV_per_magnetic_atom": -20}, "structure": {"cell": {"a": 9.274, "b": 10.35, "c": 10.736}, "sites": [["Cs", "4a", 0, 0, 0.25], ["Tc", "8j", 0.094, 0.3254, 0], ["F", "4d", 0.5, 0, 0], ["F", "8j", 0.3274, 0.6587, 0], ["F", "16k", -0.0335, 0.2744, 0.1225], ["F", "16k", 0.2203, 0.3842, 0.121]], "relaxed_in": "r²SCAN", "starting_structure": "a calculated one from the Alexandria database"}, "ground_state": {"method": "r²SCAN", "program": "dft", "energy_above_hull_meV_per_atom": 0, "magnetic_order": "antiferromagnetic"}, "notes_on_the_results": {"notes": ["It isn't an altermagnet, since an inversion takes one spin's atoms to the other's, which makes the two spins' bands the same at every k-point. Of the orders that were searched, the best altermagnet lies 20 meV per Tc higher. That compares the best order of each sort on the structure and k-points of the search's rougher runs, and so leaves out what each gains by relaxing.", "The remaining notes are on the crystal's structure and ground state.", "The crystal's relaxation moved far from the starting structure.", "Without a U, the gap in r²SCAN of a compound with moments on an open d shell can be several times too narrow."]}}